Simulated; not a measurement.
{"formula": "Nb3Br8", "space_group": "R-3m", "property": "the optical frequencies, with the atoms that move in each", "method": {"name": "lattice dynamics at Γ, starting from the crystal as relaxed in AM05", "program": "VASP 6.6.1", "run_in": "AM05", "as_run": ["VASP calculated the vibrations at Γ from displacements in AM05, for the relaxed crystal."], "in_general": "The harmonic frequencies at the zone centre of the primitive cell are calculated in the ground state's own method and magnetic order, for a metal or an insulator. They leave out the longitudinal shift, anharmonicity and the rest of the zone, so they can't show that a crystal is stable. Against 15 or more crystals' measurements, r²SCAN's and HSE06's highest frequency was typically 2 or 3% off, more if soft. Our DFT code gives the force constants, or VASP the forces on displaced atoms, from which our own scripts take them. The scripts impose the crystal's symmetry and the acoustic sum rule, and find the modes."}, "notes": ["VASP calculated the vibrations at Γ from displacements in AM05, for the relaxed crystal."], "caution": "Some of these results are doubtful; see the notes after them.", "structure": {"cell": {"a": 7.059, "c": 48.74}, "sites": [["Nb", "18h", 0.1353, 0.8647, 0.4286], ["Br", "6c", 0, 0, 0.2098], ["Br", "6c", 0, 0, 0.3887], ["Br", "18h", 0.1649, 0.8351, 0.9339], ["Br", "18h", 0.1646, 0.8354, 0.5357]], "relaxed_in": "AM05", "starting_structure": "a measured one from the Crystallography Open Database"}, "values": {"lowest_optical_vibration_at_Γ_in_cm⁻¹": 7, "highest_vibration_at_Γ_without_the_longitudinal_shift_in_cm⁻¹": 309}, "notes_on_the_results": {"notes": ["Optical vibrations at Γ in cm⁻¹, each with the element that has the largest share of its kinetic energy: 7 (×2, 69% Br), 14 (69% Br), 63 (×2, 99% Br), 64 (×2, 99% Br), 79 (×2, 89% Br), 79 (×2, 90% Br), 87 (72% Br), 87 (72% Br), 112 (96% Br), 113 (97% Br), 116 (×2, 84% Br), 117 (×2, 85% Br), 119 (100% Br), 120 (100% Br), 130 (×2, 91% Br), 130 (×2, 90% Br), 138 (94% Br), 138 (94% Br), 139 (99% Br), 139 (99% Br), 142 (×2, 95% Br), 142 (×2, 95% Br), 157 (×2, 86% Br), 158 (×2, 88% Br), 165 (96% Br), 165 (96% Br), 177 (×2, 94% Br), 177 (×2, 94% Br), 193 (86% Br), 197 (88% Br), 205 (×2, 64% Nb), 205 (×2, 63% Nb), 218 (72% Nb), 218 (72% Nb), 249 (×2, 77% Nb), 250 (×2, 78% Nb), 273 (81% Nb), 276 (83% Nb), 283 (×2, 69% Nb), 283 (×2, 69% Nb), 304 (61% Nb), 309 (61% Nb). In a polar crystal these are the transverse frequencies.", "The lowest frequency is too near zero to tell whether the crystal would distort, since for such a vibration a real one under 20 cm⁻¹ can't be told from an imaginary one.", "Each element's frequency in cm⁻¹, if one of its atoms moved in every primitive cell, all in step, with the other atoms held, as a root mean square over sites and directions: Nb 222 and Br 146. The root mean square of all the frequencies at Γ, with the three acoustic ones as zero, is 170 cm⁻¹."], "on_the_method": {"caveats": ["The lowest frequency is too near zero to tell whether the crystal would distort, since for such a vibration a real one under 20 cm⁻¹ can't be told from an imaginary one.", "Its layers, chains or molecules are all but unbound in this functional, so its volume probably depends on where the relaxation stopped."]}}, "run_times": {"this_calculation": ["VASP, AM05 forces in one displaced cell for Γ phonons, 32 runs (22 atoms): from 7.0 min (64 k-points) to 89 min (338 k-points) on 16 vCPUs, summing to 20 h."]}}